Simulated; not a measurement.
{"formula": "FePtAl2", "space_group": "P4/mmm", "property": "Bader charges", "method": {"name": "r²SCAN, with Bader's analysis of the density", "program": "our DFT code", "known_error": "In our tests on over 100 crystals, our DFT code's and VASP's mean charges of an element differed by 0.01 e in the median, and by about 0.3 e at most, in perchlorates, where our DFT code's match a calculation with all the electrons."}, "notes": ["A Bader charge is not an oxidation state: in a salt it's usually smaller, and in an alloy it also counts how the atoms share the space.", "Our own script averages the atoms' charges, and gives any maximum of the density on a bond between two like atoms of a non-metal or metalloid to those atoms.", "Electrons between the atoms, as in an electride, count as an atom's unless the density has a maximum there.", "The values leave out spin–orbit coupling.", "The remaining notes are on the crystal's structure and ground state.", "r²SCAN puts the magnetic metals Cr, Fe and Co too low in energy beside many of their compounds, so one that has been made can seem unstable, most of all where that element is among its competing phases.", "r²SCAN can give a metal moments that are too large, or that the real one lacks, and can choose the wrong order."], "structure": {"cell": {"a": 3.994, "c": 3.394}, "sites": [["Fe", "1a", 0, 0, 0], ["Pt", "1c", 0.5, 0.5, 0], ["Al", "2e", 0, 0.5, 0.5]], "relaxed_in": "r²SCAN", "starting_structure": "a calculated one from the Alexandria database"}, "values": {"mean_charges_e": {"Fe": -0.69, "Pt": -3.02, "Al": 1.85}, "mean_basin_volumes_Å3": {"Fe": 15.4, "Pt": 26.4, "Al": 6.2}}, "ground_state": {"method": "r²SCAN", "program": "our DFT code", "energy_above_hull_meV_per_atom": 99, "magnetic_order": "ferromagnetic"}, "notes_on_the_results": {"notes": ["The remaining notes are on the crystal's structure and ground state.", "Another structure of this formula, one built by analogy with a form of RuPtAl₂, in space group Fm-3m, lies 24 meV per atom below the crystal."]}, "run_times": {"this_property": ["Our DFT code, r²SCAN single point with Bader charges (4 atoms, 3,744 k-points, spin-polarised): 52 s on 4 vCPUs (AMD EPYC)."]}}